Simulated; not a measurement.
{"formula": "CeY2UO8", "space_group": "Pmmm", "property": "electric field gradients and quadrupole couplings", "method": {"name": "r²SCAN", "program": "dft", "known_error": "In our tests on 74 crystals, 83 quadrupole couplings of various elements lay typically 10% from the measured ones, and within 25% four times in five, though small ones can be far off."}, "notes": ["The gradients are for atoms at rest. Vzz is the tensor's principal value of largest size. A coupling is the size of eQVzz/h, for the isotope's tabulated quadrupole moment Q (Stone, IAEA, INDC(NDS)-0833, 2021). A site's number counts its element's sites in the structure's order. The gradients are calculated with harder PAW data than usual, which can change the gradients at elements other than U by about a tenth.", "Spin–orbit coupling is left out, which can move the gradients at and beside Ce and U. In our tests it moved some heavy elements' by next to nothing, and Bi's in Bi₂Se₃ by over half.", "The remaining notes are on the crystal's structure and ground state.", "Where empty 5f levels set the gap, that in r²SCAN can be far narrower than a hybrid functional's, and we haven't tested it against measurement."], "caution": "Some of these results are doubtful; see the notes after them.", "values": {"sites": {"Ce": {"Vzz_1e21_V_per_m2": -9.53, "asymmetry": 0.26}, "Y": {"Vzz_1e21_V_per_m2": 2.16, "asymmetry": 0.06}, "U": {"Vzz_1e21_V_per_m2": -9.62, "asymmetry": 0.21, "Vzz_axis": "along c"}, "O1": {"Vzz_1e21_V_per_m2": 1.64, "asymmetry": 0.49, "isotope": "17O", "quadrupole_coupling_size_MHz": 1.01, "highest_NQR_line_MHz": 0.291}, "O2": {"Vzz_1e21_V_per_m2": -3.22, "asymmetry": 0.82, "isotope": "17O", "quadrupole_coupling_size_MHz": 1.99, "highest_NQR_line_MHz": 0.543}, "O3": {"Vzz_1e21_V_per_m2": 2.65, "asymmetry": 0.65, "isotope": "17O", "quadrupole_coupling_size_MHz": 1.64, "highest_NQR_line_MHz": 0.46}}}, "structure": {"cell": {"a": 3.79, "b": 5.347, "c": 7.529}, "sites": [["Ce", "1a", 0, 0, 0], ["Y", "2t", 0.5, 0.5, 0.25], ["U", "1c", 0, 0, 0.5], ["O", "2o", 0.5, 0.2488, 0], ["O", "2p", 0.5, 0.2317, 0.5], ["O", "4u", 0, 0.2399, 0.2692]], "relaxed_in": "r²SCAN", "starting_structure": "a calculated one from the Alexandria database"}, "ground_state": {"method": "r²SCAN", "program": "dft", "energy_above_hull_meV_per_atom": 8, "magnetic_order": "none"}, "notes_on_the_results": {"notes": ["Where the asymmetry is near 1, Vzz's sign and axis say little."]}, "run_times": {"this_property": ["r²SCAN single point with electric field gradients (12 atoms, 240 k-points, 800 eV cutoff): 2.0 min on 4 vCPUs (Intel Xeon)."]}}